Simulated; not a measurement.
{"formula": "La2VRh3As4", "space_group": "P-4m2", "property": "relaxed structure and formation energy", "method": {"name": "r²SCAN", "program": "dft", "known_error": "On magnetic metals in our tests, it missed measured formation enthalpies by 0.08 eV per atom and volumes by 2% on average. Its competing phases and elements may have used any of our builds. Put on one zero, their energies agreed within 0.13 meV per atom in nine of ten, but about one magnetic run in fifty ended in another state."}, "notes": ["A learned potential took the relaxation's first steps, and DFT finished it. No distortion of lower symmetry was looked for, except any that an order of spins or orbitals brings, so the crystal may be unstable against one.", "The hull is built from a list of measured and predicted phases of these elements, in the same method. Most of those were relaxed by a learned potential and then loosely by DFT, which in a few left the potential's cell as it was.", "In our tests the cohesive energies of 22 transition metals missed by 0.4 eV per atom on average, and a compound carries its elements' errors in proportion.", "The states at the Fermi level are averaged over about 0.1 eV.", "A label such as Rh1 counts that element's sites, in the structure's order.", "Our list of phases has no other structure of this formula, so none was compared.", "r²SCAN can give a metal moments that are too large, or that the real one lacks, and can choose the wrong order."], "values": {"formation_energy_eV_per_atom": -1.045, "energy_above_hull_meV_per_atom": 41, "cohesive_energy_eV_per_atom": 5.08, "band_gap_eV": 0.0, "states_at_fermi_level_per_eV_per_atom": 0.39, "unenhanced_sommerfeld_coefficient_mJ_per_K2_per_mol_of_atoms": 0.91, "density_g_per_cm3": 8.21, "volume_Å3_per_atom": 18.95, "magnetic_order": "antiferromagnetic", "kind_of_order_is_decided_in_this_method": true, "net_moment_μB_per_formula_unit": 0.0, "dimensions_of_bonding": 3, "is_polar": false, "nearest_neighbours_Å": {"Rh–As": 2.45, "V–As": 2.55, "La–As": 3.23}, "neighbours": {"La": "8 As (4 at 3.23 and 4 at 3.33 Å), 7 Rh (4 at 3.33, 2 at 3.40 and 1 at 3.52 Å) and 2 V at 3.40 Å [1 more As at 3.93 Å]", "V": "4 As at 2.55 Å, 4 Rh at 3.08 Å and 4 La at 3.40 Å [VAs₄ tetrahedron, angles 106 to 117°]", "Rh1": "4 As at 2.55 Å, 4 V at 3.08 Å and 4 La at 3.40 Å [RhAs₄ tetrahedron, angles 106 to 117°]", "Rh2": "5 As (4 at 2.45 and 1 at 2.53 Å) and 5 La (4 at 3.33 and 1 at 3.52 Å) [distorted RhAs₅ square pyramid]", "As1 and As2": "4 Rh at 2.45 Å and 4 La at 3.23 Å", "As3": "3 Rh (1 at 2.53 and 2 at 2.55 Å), 2 V at 2.55 Å and 4 La at 3.33 Å"}, "shortest_distances_of_other_pairs_Å": {"Rh–Rh": 3.82}, "lowest_mixture_of_other_formulas": [{"formula": "LaRh2As2", "space_group": "P4/nmm", "share_of_atoms": 0.5, "formation_energy_eV_per_atom": -1.066, "structure_is_from": "the Materials Project"}, {"formula": "VRhAs", "space_group": "Pnma", "share_of_atoms": 0.3, "formation_energy_eV_per_atom": -0.618, "structure_is_from": "the Materials Project"}, {"formula": "LaAs", "space_group": "Fm-3m", "share_of_atoms": 0.2, "formation_energy_eV_per_atom": -1.838, "structure_is_from": "the Materials Project"}], "energy_above_that_mixture_meV_per_atom": 41}, "structure": {"cell": {"a": 4.356, "c": 9.988}, "sites": [["La", "2g", 0, 0.5, 0.2608], ["V", "1a", 0, 0, 0], ["Rh", "1b", 0.5, 0.5, 0], ["Rh", "2g", 0, 0.5, 0.6134], ["As", "1c", 0.5, 0.5, 0.5], ["As", "1d", 0, 0, 0.5], ["As", "2g", 0, 0.5, 0.8669]], "relaxed_in": "r²SCAN", "before_relaxation": {"source": "a calculated one from the Alexandria database", "space_group": "P-4m2", "cell": {"a": 4.345, "c": 10.139}, "sites": [["La", "2g", 0, 0.5, 0.2606], ["V", "1a", 0, 0, 0], ["Rh", "1b", 0.5, 0.5, 0], ["Rh", "2g", 0, 0.5, 0.619], ["As", "1c", 0.5, 0.5, 0.5], ["As", "1d", 0, 0, 0.5], ["As", "2g", 0, 0.5, 0.868]]}}, "notes_on_the_results": {"notes": ["Through its 8 As, La shares faces with 4 La and 5 Rh, edges with 4 La, 2 V and 2 Rh, and corners with 4 La, 4 V and 8 Rh. Through its 4 As, V shares edges with 4 La and 4 Rh, and corners with 8 La, 4 V (V–As–V 117°) and 4 Rh. Through its 4 As, Rh1 shares edges with 4 La and 4 V, and corners with 8 La and 8 Rh (Rh–As–Rh 117 to 121°). Through its 5 As, Rh2 shares faces with 5 La, edges with 4 Rh, and corners with 4 La, 2 V and 6 Rh (Rh–As–Rh 121 to 125°).", "The formation energy is relative to double hcp La, bcc V, fcc Rh and black As (not its usual form)."]}, "run_times": {"relaxation_and_ground_state": ["The learned potential PET-OMat, first guess at the structure, which DFT may not use (10 atoms): 15 s on 4 vCPUs (AMD EPYC).", "r²SCAN single point, 4 runs (10 atoms): from 14 s (256 k-points, light settings) to 27 s (324 k-points, spin-polarised, light settings) on 4 vCPUs (AMD EPYC), summing to 83 s.", "r²SCAN single point, 9 runs (spin-polarised): from 17 s (20 atoms, 128 k-points, light settings) to 49 s (40 atoms, 81 k-points, light settings) on 16 vCPUs (AMD EPYC), summing to 4.2 min.", "r²SCAN relaxation (10 atoms, 196 k-points, spin-polarised, 5 steps): 21 s on 16 vCPUs (AMD EPYC).", "r²SCAN single point with band energies (20 atoms, 256 k-points, bands at 77 k-points, spin-polarised): 80 s on 16 vCPUs (AMD EPYC).", "Together these used 1.7 vCPU-hours."]}}